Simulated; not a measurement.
{"formula": "TlMnPdCl6", "space_group": "P1", "property": "refractive index and optical absorption", "method": {"name": "r²SCAN+U+rVV10 by independent particles, moved to HSE06's gap, without excitons, local fields, phonons or spin–orbit coupling", "program": "dft", "known_error": "We have no test on magnets, and in our tests on 54 other crystals with direct gaps over 1.2 eV, it missed the refractive index measured below the gap by 3% on average."}, "notes": ["Spin–orbit coupling, which is left out, may change the gap and this spectrum.", "HSE06 can hold up moments and open a false gap in a compound that is really a metal, as many with one d electron or a mixed valence are.", "The onsets share the error of HSE06's gap. In our tests on 44 magnetic insulators of 3d metals, HSE06 missed the measured gap, mostly an edge of absorption, by 0.7 eV on average, and was usually too wide.", "Coordinates of k are in the reciprocal axes of the conventional cell.", "The remaining notes are on the crystal's structure and ground state.", "In our tests on five chlorides and bromides, the gap in r²SCAN with a U was up to 1.5 eV too narrow.", "r²SCAN+U+rVV10 can choose the wrong magnetic order, or give one to a crystal that really has none."], "caution": "Some of these results are doubtful; see the notes after them.", "values": {"refractive_index_at_long_wavelengths": 2.11, "electronic_permittivity": 4.47, "refractive_index_at_589_nm": 1.87, "refractive_index_at_589_nm_by_polarisation": {"at 38° from b": 1.66, "at 43° from c": 1.95, "at 9° from a": 1.98}, "birefringence_at_long_wavelengths": 0.434, "birefringence_at_589_nm": 0.315, "abbe_number": null, "onset_of_direct_absorption_at_1_per_μm_eV": 1.67, "onset_above_band_gap_eV": 0.07, "onset_of_direct_absorption_at_10_per_μm_eV": 1.76, "direct_absorption_at_589_nm_per_μm": 8.6, "efficiency_of_an_ideal_solar_cell_0.5_μm_thick_by_direct_absorption_percent": 27.3}, "structure": {"cell": {"a": 5.847, "b": 6.401, "c": 7.379, "alpha": 85.34, "beta": 63.08, "gamma": 79.05}, "sites": [["Tl", "1a", 0, 0, 0], ["Mn", "1a", 0.6917, 0.5746, 0.5705], ["Pd", "1a", 0.3181, 0.3269, 0.4435], ["Cl", "1a", -0.082, 0.2243, 0.6234], ["Cl", "1a", 0.2729, 0.4854, 0.7355], ["Cl", "1a", 0.3929, 0.1618, 0.1553], ["Cl", "1a", 0.6056, 0.7462, 0.8515], ["Cl", "1a", 0.7039, 0.4596, 0.2711], ["Cl", "1a", 1.0054, 0.76, 0.3768]], "relaxed_in": "r²SCAN+U+rVV10 (U = 1.7 eV on Mn)", "starting_structure": "a calculated one from the Alexandria database"}, "ground_state": {"method": "r²SCAN+U+rVV10", "program": "dft", "energy_above_hull_meV_per_atom": 125, "magnetic_order": "ferromagnetic", "kind_of_order_is_decided_in_this_method": false}, "notes_on_the_results": {"notes": ["Every transition is moved up by 1.00 eV, which makes the least direct gap 1.67 eV, as in HSE06. The band gap in HSE06 is 1.60 eV, and without phonons nothing is absorbed between the two.", "The transition across r²SCAN+U+rVV10's least direct gap, at the zone-boundary point k = (0.5, 0.5, 0), is forbidden or nearly so: its Kane energy 2|p|²/m is under 0.01 eV. No transition at that point up to 3.0 eV higher has a mean Kane energy of 1 eV. But absorption is strong just above that gap, so the transition across the least direct gap doesn't describe the edge.", "The polarisations' onsets lie close together: their spread, from where one reaches 1 per μm to where all do, is 0.02 eV.", "Up to 9 eV, the mean ε₂, smoothed by 0.1 eV, has 6 peaks, of which the lowest in energy and the most prominent are 2.3 at 1.8 eV, 1.3 at 3.1 eV, 3.6 at 5.1 eV and 3.4 at 6.1 eV.", "Light of 589 nm lies above the direct gap, so the index there is the real part of a complex one, which we haven't tested and which can change fast with the wavelength. The mean index rises by 0.1631 from 656 to 486 nm, for an Abbe number of 5.3, which doesn't count, since the crystal absorbs at or near those wavelengths.", "Sunlight (AM1.5G) offers 25.6 mA/cm² above the band gap of 1.60 eV, of which a film 500 nm thick on a mirror, with no reflection at its front, absorbs 22.9 by direct transitions. With only the radiative loss of a perfect absorber with that gap, a film's efficiency would be 27.3%. That is as uncertain as the absorption near the edge.", "The shift exceeds the gap that it corrects, so the strength of the absorption near the edge is uncertain. Where that absorption is strong, the index is uncertain too, even at long wavelengths. In a magnet one shift for all transitions is crude, and those within an ion's own shell, which colour many such crystals, are missing. With Tl, spin–orbit coupling could lower the edge by anything from almost nothing to about 1.2 eV, and no value from this spectrum is corrected for that. If p, d or f levels of Tl form a band edge, spin–orbit coupling mixes them, which can brighten a weak or forbidden transition, though not one that parity forbids.", "The remaining notes are on the crystal's structure and ground state.", "The crystal's relaxation moved far from the starting structure.", "The magnetic order is undecided, since the lowest states are too close to rank with confidence.", "The gap depends on the order: in r²SCAN+U+rVV10 and on the same k-points, another state, with opposed spins and no net moment, has a gap that is 0.08 eV wider."]}, "run_times": {"this_property": ["HSE06 single point with band energies (9 atoms, 36 k-points, bands at 10 k-points, spin-polarised): 60 s on 16 vCPUs (Intel Xeon).", "r²SCAN+U+rVV10 single point with independent-particle optics (9 atoms, 192 k-points, 96-point k-mesh for the optics, 100 bands, k·p interpolation between the k-points, spin-polarised): 1.8 min on 16 vCPUs (Intel Xeon).", "r²SCAN+U+rVV10 single point with independent-particle optics (9 atoms, 192 k-points, 1 k-point for the optics, 25 empty bands, spin-polarised): 2.3 min on 16 vCPUs (Intel Xeon).", "Together these used 81 vCPU-minutes."]}}